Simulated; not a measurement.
{"formula": "Cu2OF2", "space_group": "Fddd", "property": "magnetic ordering temperature, exchange couplings and magnons", "method": {"name": "r²SCAN+U (U = 3 eV on Cu) fit to collinear orders' energies, with a classical Monte Carlo", "program": "The DFT code and UppASD 6.0.2", "known_error": "Our tests had too few crystals with such spins to give its error."}, "notes": ["The couplings are from the energies of collinear orders, with the relaxed crystal held. 24 runs were made, in cells of up to 20 atoms. The k-meshes have 32 to 64 points.", "Without a U, this fit gave KCuF₃ five times its measured temperature, so with spins on Cu its temperatures may be far too high.", "The Curie–Weiss temperature is much rougher than an ordering temperature, and can have the wrong sign where couplings compete.", "A coupling's neighbours are the number of such pairs that an atom of its first site has, on average.", "With the same couplings, quantum spins S would have mean-field and Curie–Weiss temperatures (S + 1)/S times as large as these classical ones.", "With a U the couplings and magnons may still be too strong. Classical spins order too low, which can hide that in the temperature.", "The remaining notes are on the crystal's structure and ground state.", "In our tests on five chlorides and bromides, the gap in r²SCAN with a U was up to 1.5 eV too narrow. We have tested no fluoride, whose gap may be several eV too narrow.", "r²SCAN+U can choose the wrong magnetic order, or give one to a crystal that really has none."], "caution": "Some of these results are doubtful; see the notes after them.", "values": {"neel_temperature_K": 43, "mean_field_temperature_K": 77, "curie_weiss_temperature_K": -25, "model_keeps_the_order": true, "magnon_bandwidth_meV": 51, "fastest_magnon_speed_km_per_s": 20, "mean_spins_with_what_they_induce_μB": {"Cu": 1.0}, "chief_couplings": [{"pair": "Cu–Cu", "distance_Å": 2.82, "neighbours": 2, "spins": "half opposed", "J_meV": 3.19}, {"pair": "Cu–Cu", "distance_Å": 2.95, "neighbours": 2, "spins": "half opposed", "J_meV": 2.69}, {"pair": "Cu–Cu", "distance_Å": 3.49, "neighbours": 2, "spins": "opposed", "J_meV": -7.17}, {"pair": "Cu–Cu", "distance_Å": 4.59, "neighbours": 4, "spins": "parallel", "J_meV": 0.18}, {"pair": "Cu–Cu", "distance_Å": 5.62, "neighbours": 4, "spins": "half opposed", "J_meV": 0.06}, {"pair": "Cu–Cu", "distance_Å": 5.64, "neighbours": 2, "spins": "opposed", "J_meV": -2.22}, {"pair": "Cu–Cu", "distance_Å": 5.81, "neighbours": 4, "spins": "half opposed", "J_meV": -0.05}, {"pair": "Cu–Cu", "distance_Å": 5.89, "neighbours": 2, "spins": "opposed", "J_meV": -0.13}, {"pair": "Cu–Cu", "distance_Å": 6.98, "neighbours": 2, "spins": "parallel", "J_meV": 0.1}]}, "structure": {"origin_choice": 2, "cell": {"a": 5.975, "b": 9.576, "c": 10.154}, "sites": [["Cu", "16c", 0, 0, 0], ["O", "8a", 0.125, 0.125, 0.125], ["F", "16g", 0.125, 0.125, 0.3807]], "relaxed_in": "r²SCAN+U (U = 3 eV on Cu)", "starting_structure": "a calculated one from the Materials Project"}, "ground_state": {"method": "r²SCAN+U", "program": "dft", "energy_above_hull_meV_per_atom": 70, "magnetic_order": "antiferromagnetic"}, "notes_on_the_results": {"notes": ["They are fitted to E = −Σ J e·e over pairs of unit vectors, so a positive J favours parallel spins. There are 16 couplings, out to 7.0 Å, which take in those of longer bonds. Of the couplings, 7 are too small to tell from none, and taken as none. The fit misses the energies by 0.04 meV per spin, where those energies span 25 meV per spin.", "All of one atom's couplings add up to: Cu +19.9 meV. In such a sum each counts as positive where it favours this order. In the model, parallel spins lie 13 meV per spin above this order, with the structure held.", "This order isn't quite stable in the model, but cooling it in UppASD finds nothing that is lower by a thousandth of its energy.", "The magnons are from linear spin-wave theory without anisotropy. The lowest branch's long waves travel at up to 15 km/s. Another branch, with little or no gap, reaches 20 km/s, by the same theory in our own scripts. The second is taken as the magnons' speed.", "The remaining notes are on the crystal's structure and ground state.", "The crystal lies 70 meV per atom above another structure of this formula, one from our own calculations in space group C2/c."]}, "run_times": {"this_property": ["r²SCAN+U single point, 13 runs (spin-polarised): from 8 s (10 atoms, 4×4×4 k-mesh) to 20 s (20 atoms, 32 k-points) on 4 vCPUs (AMD EPYC), summing to 3.1 min.", "r²SCAN+U single point, 11 runs (20 atoms, 32 k-points, spin-polarised): 7 to 17 s each on 16 vCPUs, summing to 2.1 min.", "UppASD, classical Heisenberg Monte Carlo temperature scan with the model's ground state and spin waves (8 spins and 96 couplings per cell, supercells of some thousands of spins): 16 s on 16 vCPUs (Intel Xeon).", "Together these used 50 vCPU-minutes."]}}